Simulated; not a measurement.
{"formula": "CsCoRhF6", "space_group": "Imma", "property": "electric field gradients and quadrupole couplings", "method": {"name": "r²SCAN+U (U = 2.3 eV on Co)", "program": "dft", "known_error": "In our tests on 74 crystals, none a known magnet or with a U, 83 quadrupole couplings lay typically 10% from the measured ones, but small ones can be far off, and in four salts with nearly degenerate d orbitals Fe's Mössbauer splittings were mostly 1.6 to 3 times too large."}, "notes": ["The gradients are for atoms at rest. Vzz is the tensor's principal value of largest size. A coupling is the size of eQVzz/h, for the isotope's tabulated quadrupole moment Q (Stone, IAEA, INDC(NDS)-0833, 2021). A site's number counts its element's sites in the structure's order.", "The gradients are those of the magnetic state, whose order, uneven filling of the orbitals or slight distortion can give a site a gradient or an asymmetry that the structure's symmetry forbids. Where it makes a site's atoms differ, the largest is given. An NQR line leaves out the hyperfine field of that order, which would split it.", "The remaining notes are on the crystal's structure and ground state.", "In our tests on five chlorides and bromides, the gap in r²SCAN with a U was up to 1.5 eV too narrow. We have tested no fluoride, whose gap may be several eV too narrow.", "r²SCAN+U can choose the wrong magnetic order, or give one to a crystal that really has none."], "caution": "The crystal's structure or ground state is in some doubt; see the notes after the results.", "values": {"sites": {"Cs": {"Vzz_1e21_V_per_m2": 0.94, "asymmetry": 0.32, "isotope": "133Cs", "quadrupole_coupling_size_MHz": 0.078, "highest_NQR_line_MHz": 0.017}, "Co": {"Vzz_1e21_V_per_m2": 9.67, "asymmetry": 0.2, "Vzz_axis": "at 62° to its shortest bond (to F)", "isotope": "59Co", "quadrupole_coupling_size_MHz": 98.2, "highest_NQR_line_MHz": 21.0}, "Rh": {"Vzz_1e21_V_per_m2": 5.92, "asymmetry": 0.02}, "F1": {"Vzz_1e21_V_per_m2": 7.97, "asymmetry": 0.6}, "F2": {"Vzz_1e21_V_per_m2": 16.2, "asymmetry": 0.68}, "F3": {"Vzz_1e21_V_per_m2": 14.9, "asymmetry": 0.26}}}, "structure": {"cell": {"a": 7.445, "b": 7.322, "c": 10.491}, "sites": [["Cs", "4e", 0, 0.25, 0.6157], ["Co", "4c", 0.25, 0.25, 0.25], ["Rh", "4a", 0, 0, 0], ["F", "4e", 0, 0.25, 0.3174], ["F", "4e", 0, 0.25, 0.9255], ["F", "16j", 0.1958, 0.0465, 0.1231]], "relaxed_in": "r²SCAN+U (U = 2.3 eV on Co)", "starting_structure": "a guess, made by putting other elements into another crystal's structure, and relaxing or resizing it with learned potentials"}, "ground_state": {"method": "r²SCAN+U", "program": "dft", "energy_above_hull_meV_per_atom": 0, "magnetic_order": "antiferromagnetic"}, "notes_on_the_results": {"notes": ["By Löwdin's projections, Co's d orbitals hold 7.17 electrons, and dxy + dx²−y² − (dxz + dyz)/2 − dz² is +0.35, with z along the axis of Vzz. These counts move charge from anions to cations, so they compare only between sites with like neighbours, and to about 0.03 electron. A positive imbalance makes Vzz more positive, but uneven p orbitals, which aren't counted, often outweigh it.", "The remaining notes are on the crystal's structure and ground state.", "The electrons with a U may settle in several states, and this is the lowest that a search found in this cell."]}, "run_times": {"this_property": ["r²SCAN+U single point with electric field gradients (18 atoms, 5×5×5 k-mesh, spin-polarised): 13 s on 16 vCPUs (AMD EPYC).", "r²SCAN+U single point (18 atoms, 5×5×5 k-mesh, spin-polarised): 25 s on 16 vCPUs (Intel Xeon).", "Together these used 10 vCPU-minutes."]}}